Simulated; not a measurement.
{"reaction": "Bi(OtBu)3 + HF → BiF(OtBu)2 + tBuOH", "what": "Exchange of OtBu in tris(tert-butoxo)bismuth with HF, in the gas", "ligands": {"OtBu": "tert-butoxo"}, "about": "Each species is calculated as one uncharged molecule in vacuum, in its lowest form found, whatever its form in a real solid, liquid or vapour. Molecules are chosen to fill series, and some have never been made.", "series": ["Exchange of OtBu in M(OtBu)3 with HF, in the gas", "Exchange of X in BiX3 with HF, in the gas", "Exchange of OtBu in Bi(OtBu)3 with a co-reactant, in the gas"], "method": {"program": "The DFT code, in Gaussian basis sets, with all electrons and scalar relativity (X2C).", "structures": "Shapes, conformers and spins were searched with the learned potential OrbMol-v2. The lowest few of each spin were then relaxed in PBE0-D3(BJ), which also gave the harmonic vibrations. That used x2c-TZVPPall on C and H, and the energies' basis on other atoms.", "energies": "Single points on those structures, each with a search for lower electronic states, in x2c-TZVPPall (quadruple zeta from K on) with added diffuse functions, and with no counterpoise correction. Open shells are unrestricted, and so is a singlet where that lowers it. Each species has the spin that is lowest in ωB97M-V, which is the main method. ωB97M(2) is a double hybrid.", "thermal_terms": "An ideal gas at 1 bar, of rigid rotors with PBE0-D3(BJ)'s unscaled harmonic vibrations. The entropy of modes under about 100 cm⁻¹ is damped by Grimme's formula. Only one conformer counts, so entropies and free energies of floppy molecules are rough. All the methods share these terms, and the spin–orbit shift.", "charges_and_bond_orders": "Intrinsic charges and spin populations come from the DFT code's own form of intrinsic atomic orbitals, and bond orders are Wiberg–Mayer indices in similar orbitals.", "spin_orbit_coupling": "Its shift is that of self-consistent two-component PBE0, in a triple-zeta basis with spin–orbit core potentials on heavy atoms. A light degenerate radical has its first-order lowering instead, and a free F, Cl or Br atom has its hydride's shift plus that lowering (an atom's from the DFT code's built-in PBE atom)."}, "check_against_measurements": "This reaction counts as unchecked, as the check had too few cases like it. On 30 measured exchange enthalpies (nearly all the mean, per ligand, of replacing all of a centre's halides, methyls or hydrides with HF or water), ωB97M-V is off by a mean of 5 kJ/mol (11%), and passes the marks that were set beforehand.", "check_of_the_search": "Of 139 random reactions that were searched again, with 2.5 times the effort and other random starts, 0 of 263 species and 2 of 32 saddles came out over 4 kJ/mol lower. The largest fall in a barrier was 41 kJ/mol (13%). The reaction enthalpies moved by a mean of 0.1 kJ/mol (0.04%). That leaves out 1 whose repeat hadn't ended.", "products_less_reactants": {"enthalpy_at_298_K_kJ_per_mol": {"ωB97M-V": -43.1, "PBE0-D3(BJ)": -41.0, "r²SCAN-D4": -46.7, "ωB97M(2)": -39.1}, "agreement": "The 4 values agree on its sign. They span 8 kJ/mol, or 18% of ωB97M-V's.", "no_value": {"CCSD(T)": "A run failed, or lacked memory."}, "its_parts_kJ_per_mol": {"ωB97M-V electronic energy": -48.8, "spin–orbit shift": 1.9, "PBE0-D3(BJ) zero-point energy": 8.3, "heating to 298 K": -4.5}, "PBE0-D3(BJ)_entropy_at_298_K_J_per_mol_K": 44, "ωB97M-V_Gibbs_energy_at_1_bar_kJ_per_mol": {"298 K": -56, "500 K": -67, "700 K": -78}, "D3(BJ)_dispersion's_part_of_PBE0's_value_kJ_per_mol": 18.5}, "barrier": {"path": "One step, in the reactant's spin, in which one molecule of the co-reactant binds to the centre, and passes a hydrogen to the leaving ligand's donor atom. No other mechanism was searched, and one may be faster. Any complex of the two reactants isn't calculated here. Where a Lewis acid meets a base such as NH3 or H2O, the barrier from their complex can be higher by 100 kJ/mol or more.", "search": "It's the lowest found in 48 tries with the learned potential OrbMol-v2, refined in PBE0-D3(BJ). Only the potential's own saddle, which lies close by, was followed downhill to both sides.", "check_against_measurements": "This kind of step is unchecked, as the check had no such case. A check on 9 measured activation energies (of β-hydride elimination from alkyls of B, Al and Ga, and of the decay of SiH4, Si2H6 and GeH4) missed its marks, as only 5 gave a saddle in PBE0. With ωB97M-V added for such saddles, 9 of the same cases give one, and ωB97M-V is off by a mean of 10 kJ/mol (6.3%), and most on Si2H6, whose saddle lies under its products. Its changes between like molecules are 83% off, and too few are clear for a verdict.", "notes": ["The saddle lies below the separate reactants, which first bind to each other."], "from_the_separate_reactants_to_the_saddle_without_tunnelling": {"enthalpy_at_298_K_kJ_per_mol": {"ωB97M-V": -40.9, "PBE0-D3(BJ)": -43.8, "r²SCAN-D4": -53.2, "ωB97M(2)": -36.1}, "agreement": "The 4 values agree on its sign. They span 17 kJ/mol, or 42% of ωB97M-V's.", "its_parts_kJ_per_mol": {"ωB97M-V electronic energy": -41.6, "spin–orbit shift": 1.9, "PBE0-D3(BJ) zero-point energy": 4.7, "heating to 298 K": -5.8}, "PBE0-D3(BJ)_entropy_at_298_K_J_per_mol_K": -154, "ωB97M-V_Gibbs_energy_at_1_bar_kJ_per_mol": {"298 K": 5, "500 K": 37, "700 K": 70}, "D3(BJ)_dispersion's_part_of_PBE0's_value_kJ_per_mol": -5.6}, "saddle_in_PBE0-D3(BJ)": {"imaginary_wavenumber_cm⁻¹": 214, "breaking": [{"bond": "F–H", "length_Å": 1.215, "order": 0.32}, {"bond": "Bi–O", "length_Å": 2.243, "order": 0.45}], "forming": [{"bond": "O–H", "length_Å": 1.13, "order": 0.5}, {"bond": "Bi–F", "length_Å": 2.541, "order": 0.14}], "moving_hydrogen's_intrinsic_charge_e": 0.39, "centre's_intrinsic_charge_e": 1.51, "atoms_Å": "Bi 0.000 0.000 0.000; C -3.385 1.027 2.421; C -2.768 1.010 1.030; C -3.327 -0.151 0.219; C -3.017 2.331 0.317; O -1.364 0.855 1.247; H -2.953 1.836 3.012; H -4.465 1.177 2.363; H -3.191 0.084 2.935; H -4.411 -0.069 0.124; H -2.910 -0.153 -0.791; H -3.107 -1.101 0.714; H -4.088 2.521 0.223; H -2.568 3.148 0.883; H -2.580 2.310 -0.681; C 1.505 3.221 -2.743; C 1.816 2.179 -1.682; C 2.817 2.705 -0.673; C 2.321 0.894 -2.323; O 0.577 1.931 -0.984; H 0.768 2.840 -3.454; H 1.104 4.123 -2.279; H 2.410 3.486 -3.293; H 2.436 3.611 -0.201; H 3.762 2.940 -1.167; H 3.001 1.959 0.100; H 2.593 0.160 -1.559; H 3.217 1.089 -2.915; H 1.564 0.467 -2.984; C 3.121 0.444 3.056; C 1.657 0.621 2.678; C 0.773 -0.201 3.607; C 1.272 2.093 2.742; O 1.542 0.121 1.348; H 3.405 -0.607 2.987; H 3.303 0.788 4.077; H 3.759 1.017 2.380; H 1.035 -1.258 3.533; H -0.276 -0.073 3.340; H 0.903 0.112 4.646; H 0.233 2.228 2.441; H 1.907 2.684 2.083; H 1.391 2.471 3.760; F -1.167 0.925 -2.059; H -0.265 1.647 -1.681"}}, "rates": {"method": "Transition-state theory for this one path, with no tunnelling or recrossing, for a free precursor molecule in 100 Pa of the co-reactant. It's capped where the step or its reverse would outrun the collisions of hard spheres 5 Å across. Where the two bind by over about 90 kJ/mol, most of the precursor can be held as their complex, and reacts more slowly than this. It's the forward rate alone, in the high-pressure limit, so a small molecule at a reactor's pressure can be far slower, and a surface far faster. The rates aren't checked against measurements, and an error of 10 kJ/mol changes one 8-fold at 300 °C. The methods share their entropies, whose error can be tenfold too, and isn't in the spread.", "200 °C": {"log10_of_the_rate_per_s": {"ωB97M-V": 6.4, "PBE0-D3(BJ)": 6.7, "r²SCAN-D4": 6.9, "ωB97M(2)": 5.8}, "spread_across_methods_in_powers_of_ten": 1.1, "at the cap that the reactants' meeting sets": ["r²SCAN-D4"], "in_ωB97M-V": {"set_by": "the saddle", "ΔH_kJ_per_mol": -43, "log10_of_the_prefactor_of_exp(−ΔH/RT)_per_s": 1.7}}, "300 °C": {"log10_of_the_rate_per_s": {"ωB97M-V": 5.6, "PBE0-D3(BJ)": 5.9, "r²SCAN-D4": 6.7, "ωB97M(2)": 5.2}, "spread_across_methods_in_powers_of_ten": 1.6, "in_ωB97M-V": {"set_by": "the saddle", "ΔH_kJ_per_mol": -43, "log10_of_the_prefactor_of_exp(−ΔH/RT)_per_s": 1.7}}, "400 °C": {"log10_of_the_rate_per_s": {"ωB97M-V": 5.1, "PBE0-D3(BJ)": 5.3, "r²SCAN-D4": 6.0, "ωB97M(2)": 4.7}, "spread_across_methods_in_powers_of_ten": 1.3, "in_ωB97M-V": {"set_by": "the saddle", "ΔH_kJ_per_mol": -43, "log10_of_the_prefactor_of_exp(−ΔH/RT)_per_s": 1.7}}}, "species": [{"species": "Bi(OtBu)3", "name": "tris(tert-butoxo)bismuth", "formula": "C12H27BiO3", "spin": "singlet", "starts_relaxed": {"by the learned potential": 48, "by DFT, until clearly higher": 2}, "in_PBE0-D3(BJ)": {"bonds_to_the_centre": [{"ligand": "OtBu", "count": 1, "distances_Å": {"Bi–O": 2.053}, "bond_order": 0.74, "relaxed_force_constant_N_per_m": 262, "ligand's_intrinsic_charge_e": -0.47}, {"ligand": "OtBu", "count": 1, "distances_Å": {"Bi–O": 2.075}, "bond_order": 0.69, "relaxed_force_constant_N_per_m": 238, "ligand's_intrinsic_charge_e": -0.49}, {"ligand": "OtBu", "count": 1, "distances_Å": {"Bi–O": 2.039}, "bond_order": 0.78, "relaxed_force_constant_N_per_m": 268, "ligand's_intrinsic_charge_e": -0.47}], "angles_degrees": {"O–Bi–O": [93, 97, 100]}, "centre's_charge_e": {"intrinsic": 1.43, "Bader": 1.8}, "dipole_moment_D": 2.48, "highest_filled_level_eV": -7.02, "orbital_gap_eV": 6.4, "zero_point_energy_kJ_per_mol": 986.2, "entropy_at_298_K_J_per_mol_K": 650, "strongest_harmonic_infrared_bands_[cm⁻¹,km/mol]": [[968, 444], [1212, 425], [1386, 119], [3047, 106], [3132, 226]], "atoms_Å": "Bi 0.000 0.000 0.000; C -3.785 0.746 1.846; C -2.668 1.271 0.956; C -3.044 1.092 -0.511; C -2.394 2.740 1.251; O -1.513 0.509 1.291; H -3.497 0.836 2.894; H -4.707 1.310 1.690; H -3.978 -0.307 1.633; H -3.970 1.620 -0.744; H -2.266 1.500 -1.162; H -3.196 0.034 -0.742; H -3.276 3.351 1.045; H -2.129 2.863 2.303; H -1.563 3.095 0.641; C 0.589 2.071 -2.912; C 1.229 2.369 -1.561; C 1.424 3.870 -1.395; C 2.572 1.657 -1.443; O 0.351 1.978 -0.518; H 0.438 0.994 -3.042; H -0.382 2.564 -2.984; H 1.215 2.417 -3.737; H 0.461 4.380 -1.450; H 2.077 4.271 -2.173; H 1.867 4.082 -0.421; H 2.996 1.806 -0.450; H 3.279 2.028 -2.187; H 2.467 0.579 -1.606; C 3.073 0.066 3.075; C 1.628 0.361 2.698; C 0.677 -0.285 3.697; C 1.398 1.864 2.640; O 1.445 -0.243 1.418; H 3.246 -1.011 3.089; H 3.305 0.470 4.063; H 3.751 0.515 2.348; H 0.837 -1.365 3.719; H -0.357 -0.089 3.412; H 0.845 0.108 4.702; H 0.369 2.089 2.362; H 2.059 2.325 1.905; H 1.597 2.314 3.616"}}, {"species": "HF", "name": "hydrogen fluoride", "formula": "HF", "smiles": "F", "spin": "singlet"}, {"species": "BiF(OtBu)2", "name": "bis(tert-butoxo)fluorobismuth", "formula": "C8H18BiFO2", "spin": "singlet", "starts_relaxed": {"by the learned potential": 32, "by DFT, until clearly higher": 2}, "in_PBE0-D3(BJ)": {"bonds_to_the_centre": [{"ligand": "F", "count": 1, "distances_Å": {"Bi–F": 2.031}, "bond_order": 0.56, "relaxed_force_constant_N_per_m": 280, "ligand's_intrinsic_charge_e": -0.63}, {"ligand": "OtBu", "count": 1, "distances_Å": {"Bi–O": 2.023}, "bond_order": 0.82, "relaxed_force_constant_N_per_m": 291, "ligand's_intrinsic_charge_e": -0.44}, {"ligand": "OtBu", "count": 1, "distances_Å": {"Bi–O": 2.048}, "bond_order": 0.75, "relaxed_force_constant_N_per_m": 270, "ligand's_intrinsic_charge_e": -0.46}], "angles_degrees": {"F–Bi–O": [96, 100], "O–Bi–O": [97]}, "centre's_charge_e": {"intrinsic": 1.54, "Bader": 1.88}, "dipole_moment_D": 2.55, "highest_filled_level_eV": -7.55, "orbital_gap_eV": 6.59, "zero_point_energy_kJ_per_mol": 663.1, "entropy_at_298_K_J_per_mol_K": 544, "strongest_harmonic_infrared_bands_[cm⁻¹,km/mol]": [[964, 256], [974, 96], [1208, 208], [1220, 89], [3134, 146]], "atoms_Å": "Bi 0.000 0.000 0.000; F -1.341 -0.662 -1.374; C -1.627 2.606 -1.653; C -0.254 2.953 -1.102; C -0.376 3.753 0.186; C 0.551 3.725 -2.136; O 0.507 1.767 -0.845; H -2.169 3.515 -1.920; H -2.217 2.066 -0.912; H -1.536 1.981 -2.543; H -0.896 4.696 0.006; H 0.616 3.979 0.583; H -0.932 3.184 0.933; H 0.060 4.670 -2.378; H 1.550 3.940 -1.753; H 0.650 3.140 -3.052; C -2.166 -1.473 1.940; C -2.492 0.013 1.840; C -2.743 0.587 3.227; C -3.704 0.225 0.944; O -1.391 0.745 1.305; H -1.266 -1.631 2.542; H -2.025 -1.910 0.947; H -2.983 -2.019 2.415; H -3.606 0.111 3.696; H -1.870 0.435 3.865; H -2.933 1.659 3.156; H -3.929 1.290 0.870; H -4.581 -0.285 1.347; H -3.506 -0.158 -0.058"}}, {"species": "tBuOH", "name": "tert-butanol", "formula": "C4H10O", "smiles": "CC(C)(C)O", "spin": "singlet"}], "run_times": ["search over shapes, conformers and spins, with the learned potential OrbMol-v2, 4 runs (2 to 43 atoms): 10 to 758 s each on 4 vCPUs (AMD EPYC).", "PBE0-D3(BJ) relaxations and vibrations, in the DFT code, 2 runs (30 to 43 atoms): 452 to 931 s each on 16 vCPUs (AMD EPYC).", "single points in four functionals, with PBE0's charges and bond orders, in the DFT code, 2 runs (30 to 43 atoms): 193 to 402 s each on 16 vCPUs (AMD EPYC).", "PBE0-D3(BJ) relaxations and vibrations, in the DFT code, 2 runs (2 to 15 atoms): 4 to 30 s each on 4 vCPUs (AMD EPYC).", "single points in four functionals, with PBE0's charges and bond orders, in the DFT code, 2 runs (2 to 15 atoms): 9 to 38 s each on 4 vCPUs (AMD EPYC).", "PBE0 single points without and with spin–orbit coupling, in the DFT code, 3 runs (30 to 45 atoms): 27 to 46 s each on 16 vCPUs (AMD EPYC, Intel Xeon).", "CCSD(T), not tried on CPUs once it had given no value on a GPU: 2 s on 4 vCPUs (AMD EPYC).", "PBE0 single points without and with spin–orbit coupling, in the DFT code, 2 runs (2 to 15 atoms): 3 to 5 s each on 4 vCPUs (AMD EPYC).", "CCSD(T) in a triple-zeta basis, and MP2 in a quadruple-zeta one, in the DFT code (2 atoms): 3 s on 4 vCPUs (AMD EPYC).", "CCSD(T) in a triple-zeta basis, and MP2 in a quadruple-zeta one, in the DFT code (30 atoms): 79 s on one H100.", "CCSD(T) in a triple-zeta basis, and MP2 in a quadruple-zeta one, in the DFT code (15 atoms): 28 s on 16 vCPUs (AMD EPYC).", "search for the saddle point, with the learned potential OrbMol-v2 (45 atoms): 2,258 s on 4 vCPUs (AMD EPYC).", "PBE0-D3(BJ) saddle search and vibrations, in the DFT code (45 atoms): 365 s on 32 vCPUs (AMD EPYC).", "single points in four functionals, with PBE0's charges and bond orders, in the DFT code (45 atoms): 178 s on 32 vCPUs (AMD EPYC)."]}